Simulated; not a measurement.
{"material": "amorphous Si₅₇Al₃₆Ca₇ oxide", "family": "silicate glasses and oxynitrides", "design": {"base": "Si", "second": "Ca", "second_percent": 7, "third": "Al", "third_percent": 36, "fourth": null, "fourth_percent": 0, "nitrogen": 0}, "nominal_atomic_percent": {"Al": 13.09, "Ca": 2.55, "O": 63.64, "Si": 20.73}, "method": "One cell of this glass, which learned potentials quenched from the melt and DFT then relaxed. One cell's values scatter about the glass's. Springs kept the hot anions from pairing. So fast a quench leaves more disorder than a real glass has, and the composition may really crystallise or unmix. VASP then calculated the cells in r²SCAN+rVV10 at one k-point, without spin. A cell counts as relaxed if no force is over 0.15 eV/Å. A learned potential proposes how the ions follow a strain or a field, and directions in which it slides are pinned. That can leave one cell's modulus a fifth too high. The moduli are Voigt's averages, an upper bound. Neighbours are counted within 1.32 times the cation's usual distance to its three nearest anions, and their means are over the cations. The mean bond length averages each kind of bond's median. The formation energy is from the elements' crystals and molecules, whose runs had their own cutoff and k-meshes, with no correction. The electrons' responses are plain r²SCAN's. The spectrum is of independent electrons on a finer mesh, with the empty bands raised by HSE06's shift. Tauc's line is fitted where α is 30,000 to 200,000 per cm, and no gap is given where it ends well below the cells' lowest transitions. The index is at 633 nm, from ε∞ in a finite field, with that spectrum's dispersion.", "check_against_measurements": {"summary": "Against measurements on dense films and bulk glasses of oxides and oxynitrides, this method's mean error, and its root-mean-square error in a change, were: density 1% low and 5% (45 cases); Young's modulus 18% low and 21% (29 cases); index 1% high and 3% (34 cases); dielectric constant κ 3% low and 37% (76 cases); Tauc gap 13% low and 23% (31 cases, and 1 with no value). Over amorphous materials of all sorts, they were 1% high and 2% for 50 bond lengths, and 1% high and 13% for 53 coordination numbers. No formation energy or thermal conductivity was compared.", "properties": {"density": {"bar": "met", "least_change_taken_as_resolved": "12%"}, "Young's modulus": {"bar": "missed, with an error in a change of 21% (23% among films), against a bar of 11% and 64% for predicting no change", "least_change_taken_as_resolved": "26%"}, "refractive index": {"bar": "missed, with an error in a change of 4.1% among films, against a bar of 3.5% and 19% for predicting no change", "least_change_taken_as_resolved": "7%"}, "dielectric constant κ": {"bar": "missed, with an error in a change of 37% (45% among films), against a bar of 15% and 90% for predicting no change", "least_change_taken_as_resolved": "45%"}, "Tauc gap": {"bar": "missed, with an error in a change of 23%, against a bar of 9% and 39% for predicting no change", "least_change_taken_as_resolved": "26%"}, "mean bond length": {"bar": "missed, with an error in a change of 2.7% among films, against a bar of 2% and 22% for predicting no change", "least_change_taken_as_resolved": "4%"}, "mean coordination number": {"bar": "missed, with an error in a change of 13% (15% among films), against a bar of 10% and 69% for predicting no change", "least_change_taken_as_resolved": "17%"}}}, "atoms_in_the_cell": {"Al": 12, "Ca": 3, "O": 63, "Si": 21}, "density_g_per_cm3": 2.593, "youngs_modulus_gpa": 84.102, "mean_coordination": 4.25, "mean_bond_length_angstrom": 1.774, "formation_energy_ev_per_atom": -3.068, "bulk_modulus_gpa": 57.878, "shear_modulus_gpa": 33.432, "failures": [], "structure_from_the_learned_potential": {"cubic_cell_side_angstrom": 10.954, "positions_angstrom": {"Al": [[4.226, 0.897, 0.659], [5.926, 4.66, 9.935], [1.235, 6.307, 2.511], [1.555, 10.673, 10.17], [5.189, 9.099, 6.941], [1.695, 3.755, 3.012], [5.589, 2.879, 7.151], [3.732, 0.756, 8.85], [2.529, 10.435, 6.82], [4.009, 6.657, 8.838], [6.205, 6.033, 7.09], [8.522, 7.328, 1.699]], "Ca": [[4.405, 0.666, 3.832], [10.871, 9.903, 3.021], [7.738, 9.468, 4.697]], "O": [[9.848, 3.634, 0.3], [9.558, 8.606, 1.047], [9.91, 6.132, 5.039], [2.989, 4.349, 6.251], [5.118, 4.356, 3.11], [4.177, 10.479, 1.71], [7.578, 1.969, 2.54], [7.066, 10.953, 0.835], [4.819, 9.111, 5.194], [4.962, 7.368, 7.502], [9.179, 5.749, 1.65], [3.929, 2.472, 7.998], [9.726, 3.375, 2.924], [1.323, 6.331, 6.257], [3.364, 5.059, 8.718], [1.432, 3.321, 8.284], [9.677, 3.155, 8.833], [2.134, 6.773, 1.123], [1.999, 10.895, 8.461], [5.415, 6.458, 9.975], [8.388, 7.593, 3.419], [2.558, 0.829, 5.7], [1.922, 0.273, 3.198], [1.992, 5.318, 3.882], [2.929, 3.626, 1.872], [7.515, 4.08, 4.08], [2.814, 0.931, 10.531], [10.855, 10.263, 10.395], [4.193, 10.421, 7.6], [7.465, 3.952, 10.13], [9.935, 8.875, 4.966], [4.999, 4.122, 0.331], [10.203, 7.034, 7.541], [2.889, 7.703, 9.564], [0.154, 7.482, 3.134], [2.221, 9.257, 0.548], [10.536, 4.467, 6.803], [3.561, 6.819, 5.102], [7.621, 6.7, 7.794], [8.833, 0.161, 6.698], [7.032, 7.266, 0.883], [10.94, 0.446, 4.903], [9.319, 5.693, 9.584], [6.557, 1.483, 7.4], [9.025, 8.347, 9.426], [5.43, 3.046, 5.415], [0.579, 4.731, 2.001], [7.634, 10.916, 9.167], [6.79, 9.747, 6.94], [8.838, 10.639, 2.899], [6.36, 10.781, 3.456], [6.002, 9.079, 10.154], [3.061, 8.579, 3.192], [10.768, 1.877, 6.904], [4.826, 1.993, 1.85], [5.854, 4.47, 8.03], [1.345, 2.658, 4.246], [4.512, 7.967, 1.049], [8.826, 2.039, 4.975], [5.187, 0.608, 10.073], [0.402, 7.723, 10.285], [5.999, 5.615, 5.44], [2.312, 9.048, 5.798]], "Si": [[8.394, 2.827, 3.63], [9.96, 4.397, 1.701], [9.026, 4.136, 9.953], [10.14, 8.803, 10.525], [3.41, 8.403, 4.806], [4.525, 3.608, 1.77], [1.902, 7.705, 10.812], [10.849, 3.224, 7.751], [5.975, 4.302, 4.506], [7.475, 0.339, 2.411], [10.706, 6.012, 6.43], [9.825, 7.506, 4.191], [8.984, 6.94, 8.595], [7.441, 0.154, 7.558], [3.507, 9.045, 1.693], [6.555, 10.609, 10.316], [9.813, 1.134, 5.854], [2.891, 3.827, 7.821], [5.782, 7.713, 0.074], [1.47, 1.078, 4.496], [2.499, 5.658, 5.406]]}}, "structure_relaxed_by_dft": {"cubic_cell_side_angstrom": 10.934, "positions_angstrom": {"Al": [[4.217, 0.903, 0.667], [5.905, 4.651, 9.91], [1.251, 6.303, 2.506], [1.531, 10.681, 10.159], [5.172, 9.083, 6.934], [1.68, 3.751, 3.016], [5.579, 2.867, 7.134], [3.714, 0.755, 8.845], [2.512, 10.413, 6.82], [3.993, 6.653, 8.817], [6.189, 6.016, 7.082], [8.497, 7.306, 1.706]], "Ca": [[4.413, 0.661, 3.838], [10.87, 9.895, 2.973], [7.744, 9.469, 4.7]], "O": [[9.844, 3.624, 0.295], [9.535, 8.576, 1.054], [9.913, 6.126, 5.023], [3.001, 4.324, 6.231], [5.119, 4.37, 3.097], [4.186, 10.458, 1.707], [7.561, 1.968, 2.527], [7.062, 10.913, 0.835], [4.794, 9.117, 5.188], [4.952, 7.357, 7.486], [9.134, 5.718, 1.657], [3.926, 2.464, 7.986], [9.724, 3.344, 2.91], [1.335, 6.302, 6.266], [3.344, 5.059, 8.699], [1.424, 3.312, 8.265], [9.653, 3.125, 8.818], [2.126, 6.753, 1.102], [1.977, 10.882, 8.454], [5.395, 6.442, 9.955], [8.379, 7.592, 3.423], [2.559, 0.82, 5.691], [1.94, 0.283, 3.178], [1.994, 5.315, 3.876], [2.921, 3.608, 1.887], [7.518, 4.082, 4.07], [2.803, 0.935, 10.526], [10.816, 10.263, 10.398], [4.177, 10.396, 7.604], [7.446, 3.949, 10.118], [9.933, 8.873, 4.963], [4.976, 4.109, 0.321], [10.186, 7.036, 7.525], [2.889, 7.718, 9.537], [0.165, 7.478, 3.12], [2.205, 9.248, 0.555], [10.494, 4.461, 6.799], [3.566, 6.81, 5.101], [7.604, 6.686, 7.778], [8.827, 0.14, 6.681], [7.014, 7.255, 0.881], [10.927, 0.43, 4.874], [9.312, 5.677, 9.561], [6.562, 1.481, 7.378], [8.989, 8.336, 9.414], [5.433, 3.036, 5.394], [0.577, 4.735, 2.005], [7.632, 10.893, 9.157], [6.774, 9.726, 6.93], [8.842, 10.634, 2.891], [6.361, 10.756, 3.453], [5.973, 9.06, 10.124], [3.037, 8.557, 3.186], [10.754, 1.868, 6.876], [4.828, 1.991, 1.858], [5.839, 4.456, 8.015], [1.329, 2.655, 4.251], [4.494, 7.945, 1.052], [8.804, 2.018, 4.962], [5.175, 0.611, 10.059], [0.394, 7.726, 10.252], [5.988, 5.612, 5.43], [2.29, 9.024, 5.801]], "Si": [[8.384, 2.818, 3.62], [9.946, 4.384, 1.699], [9.009, 4.119, 9.932], [10.107, 8.796, 10.511], [3.393, 8.393, 4.801], [4.518, 3.604, 1.77], [1.895, 7.701, 10.782], [10.823, 3.209, 7.732], [5.974, 4.303, 4.492], [7.469, 0.337, 2.401], [10.692, 6.003, 6.423], [9.825, 7.504, 4.183], [8.966, 6.931, 8.579], [7.438, 0.145, 7.548], [3.495, 9.034, 1.692], [6.539, 10.587, 10.296], [9.803, 1.114, 5.83], [2.887, 3.815, 7.807], [5.761, 7.696, 0.071], [1.475, 1.074, 4.486], [2.51, 5.643, 5.4]]}}, "run_times": ["melt and quench on the learned potential PET-MAD-S 1.6 (with VASP's single points, to correct its pressure), 4 runs (102 to 104 atoms): 3,661 to 6,396 s each on 4 vCPUs (AMD EPYC, Intel Xeon).", "r²SCAN+rVV10 relaxation in VASP, 6 runs (99 to 104 atoms): 305 to 658 s each on 16 vCPUs (AMD EPYC).", "r²SCAN response to a field in VASP, 4 runs (99 to 104 atoms): 764 to 1,210 s each on 16 vCPUs (AMD EPYC, Intel Xeon).", "r²SCAN+rVV10 force constants in VASP, 4 runs (99 to 104 atoms): 471 to 951 s each on 16 vCPUs (AMD EPYC, Intel Xeon).", "r²SCAN+rVV10 elastic constants in VASP, 6 runs (99 to 104 atoms): 678 to 1,556 s each on 16 vCPUs (AMD EPYC, Intel Xeon).", "HSE06 levels in VASP, 4 runs (99 to 104 atoms): 89 to 193 s each on 16 vCPUs (AMD EPYC, Intel Xeon).", "r²SCAN optical spectrum in VASP, 4 runs (99 to 104 atoms): 362 to 785 s each on 16 vCPUs (AMD EPYC, Intel Xeon).", "melt and quench on the learned potential PET-MAD-S 1.6, 2 runs (99 atoms): 6,619 to 6,917 s each on 4 vCPUs (AMD EPYC)."]}